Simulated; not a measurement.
{"formula": "CdBeTe2", "space_group": "I-42d", "property": "surface energy and band edges", "of": {"face": "(1 0 1)", "termination": "half a plane of Te, with Cd at 0.68 Å beneath it as cut"}, "method": {"name": "r²SCAN+rVV10 on a slab, with HSE06 for the band edges that are marked so", "program": "dft", "known_error": "In our tests on ten faces, ionisation energies were on average 0.4 eV off in HSE06 and 0.8 in r²SCAN, and up to 1.1 and 1.7 too low (MgO), and seven faces' affinities 0.3 and 0.4 eV off on average, and up to 0.9 and 1.2; the surface energy is untested."}, "notes": ["The band edges are the crystal's own, and leave out the face's states in the gap.", "The cut leaves half of one plane on each side, and a face that ends in a whole plane can have very different values.", "The cut breaks 7.4 Cd–Te (2.81 Å) and 2.5 Be–Te (2.46 Å) bonds per nm², for the two new faces together.", "The slab is bare and stoichiometric. A learned potential (PET-OMat) chose its cut and starting positions, from which r²SCAN+rVV10 relaxed it, with its middle held. A reconstruction may have been missed.", "The remaining notes are on the crystal's structure and ground state.", "The gap in r²SCAN+rVV10 is typically 20 to 30% too narrow, by our tests.", "With spin–orbit coupling a gap in r²SCAN+rVV10 is usually too narrow, so it needn't be nearer the real one than the gap without."], "caution": "Some of these results are doubtful; see the notes after them.", "values": {"surface_energy_J_per_m2": 0.56, "ionisation_energy_eV": 5.05, "electron_affinity_eV": 2.75, "ionisation_energy_hse06_eV": 5.24, "electron_affinity_hse06_eV": 2.51, "gap_at_face_eV": 2.2, "empty_surface_states_below_conduction_bottom_eV": 0.1, "tensile_surface_stress_averaged_over_directions_N_per_m": 0.2, "outer_atoms_move_out_from_slab_middle_A": {"Te": 0.13}}, "structure": {"cell": {"a": 6.141, "c": 11.774}, "sites": [["Cd", "4a", 0, 0, 0], ["Be", "4b", 0, 0, 0.5], ["Te", "8d", 0.3002, 0.25, 0.125]], "relaxed_in": "r²SCAN+rVV10", "starting_structure": "a calculated one from the Alexandria database", "slab": {"atoms": 64, "thickness_A": 21.8, "surface_cell": {"a": 6.14, "b": 13.28, "gamma": 90.0}}}, "ground_state": {"method": "r²SCAN+rVV10", "program": "dft", "energy_above_hull_meV_per_atom": 18, "magnetic_order": "none"}, "notes_on_the_results": {"notes": ["Relaxing forms new Cd–Te bonds of 2.62 Å in place of severed ones.", "It moves Cd atoms by up to 4.2 Å, so the values are of a face that has rearranged, and may no longer end as it was cut.", "The values leave out spin–orbit coupling, which takes the crystal's gap from 2.30 to 2.04 eV, and can move both band edges."]}, "run_times": {"this_property": ["The learned potential PET-OMat, first guess at the structure, which DFT may not use (8 atoms): 10 s on 4 vCPUs (AMD EPYC).", "The learned potential PET-OMat, screening and relaxations of candidate slabs, 3 runs (at most 128 atoms): from 27 s (1 face) to 5.2 min (13 faces) on 16 vCPUs (AMD EPYC), summing to 7.2 min.", "r²SCAN+rVV10 relaxation in a fixed cell, 6 runs (cell with vacuum): from 21 s (24 atoms, 9 k-points, 4 steps) to 1.9 min (48 atoms, 6 k-points, 16 steps) on 16 vCPUs (AMD EPYC), summing to 5.5 min.", "r²SCAN+rVV10 single point, 7 runs: from 10 s (8 atoms, 54 k-points) to 43 s (48 atoms, 2 k-points, cell with vacuum) on 4 vCPUs (AMD EPYC), summing to 3.4 min.", "r²SCAN+rVV10 single point, 5 runs (cell with vacuum): from 24 s (40 atoms, 9 k-points) to 50 s (64 atoms, 8 k-points) on 16 vCPUs (AMD EPYC), summing to 3.0 min.", "r²SCAN+rVV10 single point with band energies, 3 runs (cell with vacuum): from 54 s (40 atoms, 9 k-points, bands at 20 k-points) to 2.2 min (64 atoms, 8 k-points, bands at 14 k-points) on 16 vCPUs (AMD EPYC), summing to 5.2 min.", "r²SCAN+rVV10 single point with band energies, 2 runs (8 atoms, bands at 1 k-point): 10 s (32 k-points) and 11 s (75 k-points) on 4 vCPUs (AMD EPYC).", "HSE06 single point with band energies (8 atoms, 75 k-points, bands at 3 k-points): 24 s on 16 vCPUs (AMD EPYC).", "HSE06 single point, 3 runs (cell with vacuum): from 33 s (24 atoms, 4 k-points) to 61 s (48 atoms, 2 k-points) on 16 vCPUs (AMD EPYC), summing to 2.4 min.", "Together these used 6.6 vCPU-hours.", "These runs were for 3 cuts of its faces together."]}}